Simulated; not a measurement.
{"formula": "Tl2NiPd3Se6", "space_group": "P-3m1", "property": "effective masses", "method": {"name": "r²SCAN without spin–orbit coupling or phonons, as the bare bands' conductivity masses, averaged over each edge's carriers at 300 K", "program": "The DFT code and BoltzTraP2 26.3.1", "known_error": "We have no test on the edges of a gap that may lie between d levels, whose masses depend strongly on the functional."}, "notes": ["A carrier's mass is the harmonic mean over directions.", "The distance to the next band is the least at one k-point, among the states within 0.1 eV of the edge.", "Spin–orbit coupling on its heavy atoms can change the masses markedly.", "Coordinates of k are in the reciprocal axes of the conventional cell."], "caution": "Some of these results are doubtful; see the notes after them.", "values": {"electron_mass_mₑ": 0.3, "electron_masses_by_direction_mₑ": {"in the ab plane": 0.35, "along c": 0.24}, "electron_density_of_states_mass_mₑ": 1.1, "effective_density_of_conduction_states_at_300_K_per_cm3": 3e+19, "conduction_bottom_at": "near k = (0.01, 0.4, 0.09)", "distance_to_the_next_conduction_band_eV": 0.28, "hole_mass_mₑ": 0.29, "hole_masses_by_direction_mₑ": {"in the ab plane": 0.42, "along c": 0.18}, "hole_density_of_states_mass_mₑ": 1.5, "effective_density_of_valence_states_at_300_K_per_cm3": 4.5e+19, "valence_top_at": "M", "distance_to_the_next_valence_band_eV": 0.51}, "structure": {"cell": {"a": 7.26, "c": 5.997}, "sites": [["Tl", "2d", "1/3", "2/3", 0.3616], ["Ni", "1a", 0, 0, 0], ["Pd", "3e", 0.5, 0, 0], ["Se", "6i", 0.1626, 0.8374, 0.7882]], "relaxed_in": "r²SCAN", "starting_structure": "a calculated one from the Open Quantum Materials Database"}, "ground_state": {"method": "r²SCAN", "program": "dft", "energy_above_hull_meV_per_atom": 0, "magnetic_order": "none"}, "notes_on_the_results": {"notes": ["HSE06 puts the valence top near k = (0, 0, 0.31), so the holes' masses may differ from these.", "The remaining notes are on the crystal's structure and ground state.", "Without spin–orbit coupling, a narrow gap in r²SCAN of a compound of Sb, Te, Hg or Tl can be too wide as well as too narrow."]}, "run_times": {"this_property": ["r²SCAN single point with band energies, 2 runs (12 atoms, 150 k-points): 24 s (bands at 1 k-point) and 35 s (bands at 31 k-points) on 4 vCPUs (Intel Xeon).", "r²SCAN single point with band energies, 5 runs (12 atoms, 150 k-points): from 14 s (bands at 320 k-points) to 31 s (bands at 245 k-points) on 16 vCPUs, summing to 2.0 min.", "BoltzTraP2, band interpolation and Boltzmann transport (12 atoms, 5 bands, 694 irreducible k-points): 31 s on 4 vCPUs (AMD EPYC).", "Together these used 39 vCPU-minutes."]}}